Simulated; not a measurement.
{"property": "XPS core-level shifts at a defect", "host": "Hf₀.₅Zr₀.₅O₂ in hafnia's polar orthorhombic form, with Hf and Zr in alternate (001) planes", "formula": "HfZrO4", "space_group": "Pc", "defect": "N on a site of O next to Sr on a site of Hf", "symbol": "N_O–Sr_Hf(-1)", "charge": -1, "series": ["Core-level shifts of Sr in Hf₀.₅Zr₀.₅O₂ in hafnia's polar orthorhombic form, with Hf and Zr in alternate (001) planes", "Core-level shifts of N in Hf₀.₅Zr₀.₅O₂ in hafnia's polar orthorhombic form, with Hf and Zr in alternate (001) planes", "Core-level shifts of the host's atoms around a guest on a site of O next to Sr on a site of Hf in Hf₀.₅Zr₀.₅O₂ in hafnia's polar orthorhombic form, with Hf and Zr in alternate (001) planes"], "method": "Every value is calculated by DFT, and not measured, in the plane-wave PAW program VASP 6.6.1. The cell has 144 sites, on a lattice from r²SCAN in our DFT code, with one mean-value k-point, a cutoff of 410 eV and the PAW files Hf_sv_GW, N, O, Sr_sv and Zr_sv. The start is the lowest state of this charge in an earlier search of many sites, shapes and spins, in r²SCAN and HSE06. Its relaxation is in the meta-GGA r²SCAN, as a closed shell. That state's bonds, charges and core levels are used to choose at most three atoms, within 5.5 Å of the defect. On that structure, r²SCAN, the screened hybrid HSE06 and the GGA PBEsol give each one's binding energy as the difference of two total energies (ΔSCF), without and with a whole core hole. Its electron leaves the cell, the valence electrons relax, and the atoms and the other core electrons are held. The hole has no spin, and there is no spin–orbit coupling. Such an energy holds a constant of the PAW file, so only its shift is given, from a reference in the same supercell. Our own code aligns each cell with the perfect one by its far atoms' core levels, and takes out the potential of a charged defect's images, as Kumagai and Oba's point charges (Phys. Rev. B 89, 195205) in the crystal's calculated static permittivity. Bader charges are from critic2, with the smooth valence density summed in the whole density's basins, so they can differ from all-electron ones. The warm-ups start from neutral atoms' density, which in a charged cell draws a harmless warning from VASP's mixer (BRMIX).", "definitions": "A positive shift is to a higher binding energy. It's that between two peaks of one sample, with one Fermi level, in the limit of few defects. A defect that moves the Fermi level also moves all the peaks together, which isn't counted. A charged defect's own potential is counted, with no screening by free carriers or by a nearby defect of the other sign. The initial-state part is from the Kohn–Sham core level in the ground state, and the screening part is the rest, which is negative where the electrons screen the hole better than at the reference. The final state is the one that an SCF with a closed shell reached, and there are no satellites, widths or intensities. Few atoms lie beside a dilute defect, so a shift doesn't show that its peak could be seen. A small v is a vacancy.", "lab_check": "This method missed its lab check, whose mark was a mean miss of 25%. On 36 shifts of a host's atom with one or two known bonds changed, r²SCAN's mean miss was 0.63 eV, or 56% of the measured shifts' mean size (59% in HSE06 and 52% in PBEsol). Of the 34 that were measured at 0.3 eV or more, it gave 33 the right sign and 1 almost no shift, but it gave the smaller shift of Si–H in silicon the wrong sign. All are lines of O, C, Si, Ge or As, so no metal's line was checked, and none was measured at a lone defect in a bulk crystal. They are of the same bond at a surface, at an interface or in a film, where its strain, screening and charge differ. Our shift was too large in 13 of the 14 where our defect was charged (mostly O–H), and too small in 15 of the 22 where it was neutral. On 6 shifts between two forms of a guest, mostly in heavily doped or implanted samples, r²SCAN's mean miss was 2.55 eV (89%), with every sign right. Most of that miss is from two shifts in SiO₂ between forms of opposite charge, which it made about 2.5 times too large.", "known_error": "In our tests in r²SCAN, a cell about twice as large moved 35 shifts at 16 charged defects by a mean 0.02 eV (1.5% of their mean size) and at most 0.08, and 12 shifts at 6 neutral ones by a mean 0.04 eV (6%) and at most 0.15, at a deep defect in silicon. A cutoff of 600 eV with harder PAW files for the light elements moved 20 shifts by a mean 0.01 eV (0.7%). Like atoms' core levels in the perfect cells differ by up to 0.04 eV, and mostly by under 0.01, so a shift of under 0.1 eV means little. Searching 61 defects again, with three times the random moves, found a lower state at 7 of their 183 stable charges (4%).", "notes": ["In our tests on a few gas molecules, this PAW file for Hf, with its frozen core, made Hf 4f shifts from the HfO₂ molecule's line about 0.3 eV (19%) larger than all-electron ΔSCF's in PySCF."], "lines": [{"line": "Sr 3d", "atom": "Sr1", "which": "the defect's own Sr", "neighbours_in_r²SCAN": "7 O at 2.30 to 2.87 Å and 1 N at 2.53 Å", "Bader_charge_in_r²SCAN_e": 1.59, "against": "the line of Sr_Hf(-2) in the same crystal", "shift_eV": {"r²SCAN": 0.61, "HSE06": 0.62, "PBEsol": 0.58}, "agreement_between_methods": "The three methods agree on the sign. They span 0.04 eV, or 7% of their mean size.", "parts_in_r²SCAN_eV": {"initial_state": 0.63, "screening": -0.02}, "alignment_and_images_included_in_r²SCAN_eV": 0.16, "reference_sites_in_r²SCAN": [{"neighbours": "8 O at 2.26 to 3.09 Å", "Bader_charge_e": 1.58}]}, {"line": "N 1s", "atom": "N2", "which": "the defect's own N", "neighbours_in_r²SCAN": "1 O at 1.53 Å, 1 Hf at 2.12 Å, 2 Zr at 2.12 to 2.37 Å and 1 Sr at 2.53 Å", "Bader_charge_in_r²SCAN_e": -0.95, "against": "the line of N_O(-1) in the same crystal", "shift_eV": {"r²SCAN": 2.79, "HSE06": 2.85, "PBEsol": 2.66}, "agreement_between_methods": "The three methods agree on the sign. They span 0.19 eV, or 7% of their mean size.", "parts_in_r²SCAN_eV": {"initial_state": 2.45, "screening": 0.34}, "alignment_and_images_included_in_r²SCAN_eV": -0.04, "reference_sites_in_r²SCAN": [{"neighbours": "2 Hf at 2.09 to 2.18 Å, 2 Zr at 2.10 to 2.17 Å and 4 O at 2.57 to 2.69 Å", "Bader_charge_e": -1.66}]}, {"line": "Hf 4f", "atom": "Hf5", "which": "the Hf whose bonds the defect changes most, or one of several such, which is on or near a site of its own, 2.1 Å from the nearest part of the defect", "neighbours_in_r²SCAN": "6 O at 2.00 to 2.25 Å and 1 N at 2.12 Å", "Bader_charge_in_r²SCAN_e": 2.58, "against": "the line of Hf in the perfect crystal", "shift_eV": {"r²SCAN": -0.48, "HSE06": -0.49, "PBEsol": -0.45}, "agreement_between_methods": "The three methods agree on the sign. They span 0.04 eV, or 8% of their mean size.", "parts_in_r²SCAN_eV": {"initial_state": -0.42, "screening": -0.06}, "alignment_and_images_included_in_r²SCAN_eV": -0.16, "reference_sites_in_r²SCAN": [{"neighbours": "7 O at 2.04 to 2.25 Å", "Bader_charge_e": 2.66}]}], "structure_in_r²SCAN": {"shape": "One Sr lies on a 7-fold site of Hf, with 7 O at 2.30 to 2.87 Å and 1 N at 2.53 Å. One N lies 0.71 Å from a 4-fold site of O, with 1 O at 1.53 Å, 1 Hf at 2.12 Å, 2 Zr at 2.12 to 2.37 Å and 1 Sr at 2.53 Å. Those two atoms are 2.53 Å apart. The site of O that holds N is of kind 1 of 4, which has 2 Hf at 2.12 to 2.24 Å and 2 Zr at 2.15 to 2.26 Å in the perfect crystal.", "largest_force_eV_per_Å": 0.03, "triplet_above_the_closed_shell_at_this_structure_and_k_point_eV": 3.16, "nearest_and_most_shifted_atoms": {"columns": "atom, x, y and z (Å from the defect's middle), Bader charge (e), and initial-state shift (eV; Hf 4f, N 1s, O 1s, Sr 3d and Zr 3d) from its own site in the perfect crystal, or for one of the defect's own atoms from its reference", "rows": ["Sr1 0.719 0.809 -0.653 +1.59 +0.63", "N2 -0.718 -0.809 0.654 -0.95 +2.45", "O3 -1.262 -2.162 1.109 -0.98 +1.97", "Zr4 0.772 -1.624 1.919 +2.59 -0.51", "Hf5 -1.889 -1.540 -0.958 +2.58 -0.42", "O6 -0.118 2.699 -1.670 -1.30 -0.66", "Zr7 -2.117 0.765 1.743 +2.63 -0.12", "O8 1.449 1.820 1.406 -1.30 -0.51", "O9 -0.854 -0.280 -2.163 -1.32 -0.28", "O10 2.246 -0.622 0.623 -1.33 -0.51", "O11 2.657 1.950 -1.650 -1.31 -0.49", "O12 2.038 -0.677 -2.123 -1.35 -0.61", "O13 -0.667 -0.113 3.089 -1.34 -0.29", "O14 -3.235 -0.542 0.405 -1.34 -0.13", "O15 -1.152 2.353 0.885 -1.35 +0.07", "O16 -0.089 -2.607 -1.568 -1.32 -0.21", "Zr17 -2.143 -4.195 1.757 +2.66 +0.47"]}, "references": {"N_O(-1)": "One N lies on a 4-fold site of O, with 2 Hf at 2.09 to 2.18 Å, 2 Zr at 2.10 to 2.17 Å and 4 O at 2.57 to 2.69 Å. The site of O that holds N is of kind 1 of 4, which has 2 Hf at 2.12 to 2.24 Å and 2 Zr at 2.15 to 2.26 Å in the perfect crystal.", "Sr_Hf(-2)": "One Sr lies on a 7-fold site of Hf, with 8 O at 2.26 to 3.09 Å."}, "primitive_cell_Å": ["0.0000 5.0511 0.0000", "-0.0077 0.0000 5.0781", "5.2654 0.0000 -0.0080"], "supercell_matrix": [[-2, 1, -1], [1, -2, -1], [-1, -2, 1]], "nearest_image_Å": 12.5}, "run_times": ["r²SCAN relaxation in VASP, with core levels and a triplet's single point, 3 runs (144 atoms): 887 to 1,385 s each on 16 vCPUs (AMD EPYC).", "r²SCAN relaxation of the perfect cell in VASP, with core levels (144 atoms): 748 s on 16 vCPUs (AMD EPYC).", "r²SCAN single point in VASP, and its Bader charges in critic2, 4 runs (144 atoms): 196 to 466 s each on 16 vCPUs (AMD EPYC).", "r²SCAN single points without a core hole and with each, in VASP, from a semilocal warm-up, 5 runs (144 atoms): 310 to 1,071 s each on 16 vCPUs (AMD EPYC, Intel Xeon).", "HSE06 single point without a core hole, in VASP, from a semilocal warm-up, 4 runs (144 atoms): 1,276 to 1,847 s each on 16 vCPUs (AMD EPYC).", "HSE06 single point with a core hole, in VASP, from a semilocal warm-up, 10 runs (144 atoms): 953 to 2,102 s each on 16 vCPUs (AMD EPYC, Intel Xeon).", "PBEsol single points without a core hole and with each, in VASP, from a semilocal warm-up, 5 runs (144 atoms): 208 to 553 s each on 16 vCPUs (AMD EPYC, Intel Xeon).", "PBEsol single point without a core hole, in VASP, from a semilocal warm-up (144 atoms): 122 s on 16 vCPUs (AMD EPYC)."]}